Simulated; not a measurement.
{"film": "amorphous In–Zn oxide (In:Zn = 2:1)", "defect": "one added F", "series": "Added F atoms in amorphous In–Zn oxide (In:Zn = 2:1), from site to site", "method": "Plane-wave PAW DFT in our DFT code, at the one k-point (¼, ¼, ¼) and at the film's own fixed lattice. r²SCAN found the structures, with the middle of a smooth cutoff at 330 eV in the searches and then at 540 eV. HSE06, DD-PBE0 and HISS are single points at those structures, at 510 eV. DD-PBE0 has 1/ε∞ = 0.246 of exact exchange, by the film's calculated ε∞, and HISS is a double range-separated hybrid. An even number of electrons was relaxed without spin, and then tested for a lower magnetic state in r²SCAN, but not in the hybrids. \"HSE06, relaxed\" is no single point, but has each structure converged again in HSE06. At each charge DFT relaxed starting structures about the site. Where a first round of those gave a form of the wanted sort, with an even number of electrons, a learned potential proposed more. The lowest form of that sort was taken, which needn't be the lowest in the cell. Where hops were searched, it then settled, step by step, into any lower minimum that it reaches with its charge kept, either over less than 0.2 eV or, if that minimum is no hop away, by a way no higher than its lowest hop. The film wasn't annealed about it. Only the ion F⁻ was searched, between the film's atoms or in the place of an O that it pushes out. The first starts lay within about 3.5 Å of the chosen O, and were followed wherever they relaxed to. A formation energy has the Fermi level at the same method's conduction edge, counts F from ½F₂ at rest, and has Kumagai and Oba's correction for a charge's images. The edges are from a 2×2×2 mesh through Γ. Electrons that spread over more than a quarter of the atoms are the band's, and give no value. Atoms' charges and spins, lengths and harmonic wavenumbers are r²SCAN's, the last with all but the defect's own atoms held. A free energy adds the ideal gases, those atoms' modes and an O₂'s spin states, less the chosen O's three modes for each O of the film that those atoms include or replace, and no other change in the film's vibrations or edges. To see whether the glass itself had relaxed, each of r²SCAN's forms was undone and relaxed, which can miss a gain. A form one hop away wasn't, and may include one. It's the end of a hop that was recorded, and others may end lower. In, Ga and Zn count as bonded to O, F or N within 2.65, 2.35 and 2.5 Å, and to Cl within 0.35 more. Two anions are bonded within 2.1 Å, or 2.3 with Cl. A metal's count of O leaves out an added O₂. Its bond to O is broken or made if it passes that length by 0.15 Å on both sides. Coordinates are in Å from the middle of the defect's anions, or from the O that has most of a lone hole, as are a form's distances to the chosen site and to other forms. The film's change leaves out any atom that is added or taken out, with its bonds.", "film's_making": "The film is modelled by 8 cubic, periodic and stoichiometric cells of 168 atoms, with no surface and no hydrogen of their own. A learned potential cooled each from a melt, at 30 K/ps from 1,900 to 700 K, at no pressure. Most compositions were cooled more slowly, but those like this one then tend to crystallise. r²SCAN relaxed the cells to zero pressure, though a cube keeps a shear stress of about 1 GPa, and aged them: it put a vacancy (neutral, and +2) or a proton at each O, or a hydride beside each metal atom, relaxed, undid that and relaxed again, and kept any form that was over 0.04 eV lower with no O–O or metal–metal bond. A wider search can still find lower ones. A sputtered or ALD film isn't made so, and its structure may differ.", "known_errors": "At 30 sites of ten such defects in three compositions, r²SCAN's search was repeated with up to twice the starts and other random shakes. Of their 55 forms, 51 kept their energy within 0.05 eV. The other four differed by 0.3 to 0.5 eV (20 to 35% of r²SCAN's mean gap), two each way, so a search can miss a lower form. In cells four times as large, relaxed again in r²SCAN at the lower cutoff and with no new search, 55 formation energies moved by 0.13 eV, and 39 levels by 0.12 (root mean squares; both about 9% of that gap). Those of charged added O, of two holes and of two trapped electrons moved by up to 0.5. At the same structures, 16 r²SCAN levels differed in VASP by 0.04 eV, and 47 formation energies by 0.08 (root mean squares; 3 and 6% of that gap).", "lab_check": "No energy or level of this defect in an amorphous film was compared with a measurement, so those and their trends with composition are unchecked. In crystals, the enthalpies of making ZnF₂ and GaF₃ from their metals' oxides and F₂, with O₂ given off, were compared with measured ones, at 298 K and with r²SCAN's harmonic modes. HSE06's were 2.5% off (0.05 eV for each F; a root mean square), within our bar of 0.2 eV, r²SCAN's and DD-PBE0's 3%, and HISS's 6%. HSE06's gap of amorphous InGaZnO₄ is 21% under measured ones, and DD-PBE0's and HISS's are 8 to 9% over.", "cell": {"atoms": "In48 Zn24 O96", "side_Å": 13.01, "film's_density_g/cm³": 6.48}, "site": "cell 7, site 121, an O that was chosen at random, apart from its cell's others", "cell's_gap_eV": {"r²SCAN": 0.91, "HSE06": 1.94, "DD-PBE0": 2.59, "HISS": 2.83, "HSE06, relaxed": 2.01}, "calculated_static_permittivity_in_the_correction": 14.2, "charges": [{"charge": "−1", "starting_structures": "45", "it_is": "a fluoride ion", "its_anions": [{"atom": "F", "its_metals_(and_how_many_O_each_has)": "Zn at 1.91 Å (3 O), Zn at 2.22 Å (4 O), In at 2.37 Å (5 O)", "Bader_charge_e": -0.79}], "from_the_chosen_site_Å": 1.71, "film's_change": {"furthest_move": "Zn by 1.84 Å", "move_over_0.5_Å": "2 Zn, 1 In and 4 O", "bonds_broken": "3 In–O and 3 Zn–O", "bonds_made": "3 In–O and 1 Zn–O"}, "atoms_within_3.5_Å_xyz": "F 0.00 0.00 0.00; Zn 0.31 -1.83 0.45; Zn -0.85 0.05 -2.05; In 1.01 2.06 -0.62; O -0.91 1.92 -1.54; O 2.65 0.79 -0.79; O 0.41 -1.34 -2.52; O -2.22 -1.24 -1.52; O 1.16 2.23 1.57; O 0.62 -1.78 2.37; In 2.84 -1.22 -1.18; O 1.83 -2.77 -0.29; O -1.12 -3.22 0.63", "its_own_atoms'_wavenumbers_cm⁻¹": [418, 232, 161], "formation_energy_eV": {"r²SCAN": -2.9, "HSE06": -2.95, "DD-PBE0": -3.25, "HISS": -3.82, "HSE06, relaxed": -3.0}, "of_which_the_images'_correction_in_r²SCAN_eV": 0.04, "to_add_for_a_free_energy_eV": {"against": "1 bar of F₂"}}], "notes": ["At charge −1, this is the form into which it settled while its hops were searched, 0.18 eV under the first search's lowest in r²SCAN.", "At charge −1, the film doesn't go back once the defect is undone, but in r²SCAN stays 0.23 eV over where it began."], "note_on_the_runs": "A run of rough relaxations has up to four, with the time of all and the steps of the longest.", "run_times": ["rough r²SCAN relaxations of a search, in our DFT code, 17 runs (168 to 169 atoms): 61 to 1,600 s each on 4 vCPUs (AMD EPYC, AMD EPYC 9755, Intel Xeon).", "relaxations with a learned potential, and not DFT (169 atoms): 7 s on one shared H100.", "r²SCAN relaxation and single point, in our DFT code, 4 runs (168 to 169 atoms): 189 to 418 s each on 8 vCPUs (AMD EPYC, Intel Xeon).", "single points in HSE06, DD-PBE0, HISS, with the search for lower states, in our DFT code, 2 runs (169 atoms): 39 to 41 s each on one H100.", "HSE06 relaxation and single point, in our DFT code, 2 runs (169 atoms): 22 to 25 s each on one H100.", "r²SCAN force constants by finite differences, in our DFT code, 3 runs (168 to 169 atoms): 185 to 227 s each on 8 vCPUs (AMD EPYC).", "the molecule F₂ in each method, with its modes, in our DFT code (2 atoms): 208 s on 8 vCPUs (AMD EPYC 9755).", "single points in HSE06, DD-PBE0, HISS, with the search for lower states, in our DFT code (168 atoms): 51 s on one H200.", "HSE06 relaxation and single point, in our DFT code (168 atoms): 23 s on one H200.", "single points in r²SCAN, HSE06, DD-PBE0, HISS, with the search for lower states, in our DFT code (168 atoms): 124 s on one H200.", "single points in HSE06, with the search for lower states, in our DFT code (168 atoms): 36 s on one H200."]}